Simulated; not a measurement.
{"material": "amorphous Hf₅₂Zr₃₇Al₁₁ oxide", "family": "amorphous high-κ oxides", "design": {"base": "Hf", "second": "Al", "second_percent": 11, "third": "Zr", "third_percent": 37, "fourth": null, "fourth_percent": 0, "nitrogen": 0}, "nominal_atomic_percent": {"Al": 3.74, "Hf": 17.66, "O": 66.04, "Zr": 12.56}, "method": "One cell of this glass, which learned potentials quenched from the melt and DFT then relaxed. One cell's values scatter about the glass's. Springs kept the hot anions from pairing. So fast a quench leaves more disorder than a real glass has, and the composition may really crystallise or unmix. VASP then calculated the cells in r²SCAN+rVV10 at one k-point, without spin. A cell counts as relaxed if no force is over 0.15 eV/Å. A learned potential proposes how the ions follow a strain or a field, and directions in which it slides are pinned. That can leave one cell's modulus a fifth too high. The moduli are Voigt's averages, an upper bound. Neighbours are counted within 1.32 times the cation's usual distance to its three nearest anions, and their means are over the cations. The mean bond length averages each kind of bond's median. The formation energy is from the elements' crystals and molecules, whose runs had their own cutoff and k-meshes, with no correction. The electrons' responses are plain r²SCAN's. The spectrum is of independent electrons on a finer mesh, with the empty bands raised by HSE06's shift. Tauc's line is fitted where α is 30,000 to 200,000 per cm, and no gap is given where it ends well below the cells' lowest transitions. The index is at 633 nm, from ε∞ in a finite field, with that spectrum's dispersion.", "check_against_measurements": {"summary": "Against measurements on dense films and bulk glasses of oxides and oxynitrides, this method's mean error, and its root-mean-square error in a change, were: density 1% low and 5% (45 cases); Young's modulus 18% low and 21% (29 cases); index 1% high and 3% (34 cases); dielectric constant κ 3% low and 37% (76 cases); Tauc gap 13% low and 23% (31 cases, and 1 with no value). Over amorphous materials of all sorts, they were 1% high and 2% for 50 bond lengths, and 1% high and 13% for 53 coordination numbers. No formation energy or thermal conductivity was compared.", "properties": {"density": {"bar": "met", "least_change_taken_as_resolved": "12%"}, "Young's modulus": {"bar": "missed, with an error in a change of 21% (23% among films), against a bar of 11% and 64% for predicting no change", "least_change_taken_as_resolved": "26%"}, "refractive index": {"bar": "missed, with an error in a change of 4.1% among films, against a bar of 3.5% and 19% for predicting no change", "least_change_taken_as_resolved": "7%"}, "dielectric constant κ": {"bar": "missed, with an error in a change of 37% (45% among films), against a bar of 15% and 90% for predicting no change", "least_change_taken_as_resolved": "57%"}, "Tauc gap": {"bar": "missed, with an error in a change of 23%, against a bar of 9% and 39% for predicting no change", "least_change_taken_as_resolved": "26%"}, "mean bond length": {"bar": "missed, with an error in a change of 2.7% among films, against a bar of 2% and 22% for predicting no change", "least_change_taken_as_resolved": "4%"}, "mean coordination number": {"bar": "missed, with an error in a change of 13% (15% among films), against a bar of 10% and 69% for predicting no change", "least_change_taken_as_resolved": "17%"}}}, "known_limit": "In the comparison with measurements, five of nine films with much La or Zr had a calculated κ of 1.6 to 1.8 times the measured one, though two of LaLuO₃ had a third too little. So a rise in κ that comes from adding either may not be real.", "atoms_in_the_cell": {"Al": 4, "Hf": 18, "O": 66, "Zr": 12}, "density_g_per_cm3": 7.665, "youngs_modulus_gpa": 163.407, "mean_coordination": 6.412, "mean_bond_length_angstrom": 2.089, "formation_energy_ev_per_atom": -3.667, "static_dielectric_constant": 20.401, "refractive_index": 2.117, "tauc_gap_ev": 5.298, "bulk_modulus_gpa": 151.167, "shear_modulus_gpa": 61.904, "electronic_dielectric_constant": 4.345, "hse06_gap_between_levels_at_gamma_ev": 5.2, "failures": [], "structure_from_the_learned_potential": {"cubic_cell_side_angstrom": 10.599, "positions_angstrom": {"Al": [[6.592, 6.242, 2.853], [2.35, 2.506, 1.682], [7.225, 8.873, 0.78], [0.429, 6.405, 7.786]], "Hf": [[3.621, 10.537, 9.633], [1.243, 10.24, 1.458], [4.37, 8.354, 4.57], [5.719, 3.48, 5.581], [0.93, 4.347, 10.449], [6.611, 0.773, 9.582], [7.9, 5.884, 5.55], [0.507, 3.651, 5.847], [4.462, 8.405, 1.602], [0.913, 0.865, 4.509], [10.252, 4.556, 3.045], [8.838, 9.02, 4.218], [8.241, 7.099, 8.583], [0.691, 1.27, 9.35], [6.254, 0.513, 4.203], [8.458, 1.292, 1.706], [8.174, 4.365, 0.734], [9.624, 7.32, 1.316]], "O": [[6.069, 4.836, 1.43], [8.456, 8.702, 2.186], [6.162, 7.377, 8.951], [4.853, 7.412, 6.332], [7.429, 9.948, 8.198], [1.058, 6.126, 9.5], [2.723, 7.07, 4.956], [1.417, 4.595, 4.18], [2.957, 9.379, 0.609], [6.556, 4.914, 4.291], [5.36, 3.92, 9.841], [0.312, 9.688, 3.256], [4.747, 1.598, 10.283], [8.258, 0.302, 3.394], [4.825, 6.78, 3.246], [0.708, 8.303, 0.812], [8.205, 5.792, 2.181], [2.197, 1.213, 0.308], [7.654, 5.322, 9.587], [5.522, 9.422, 3.174], [7.441, 9.863, 5.5], [2.048, 10.206, 5.893], [2.734, 1.272, 8.332], [3.859, 8.718, 8.7], [1.375, 3.178, 8.861], [7.795, 10.537, 0.362], [10.483, 8.118, 5.387], [1.977, 1.092, 2.787], [2.182, 6.397, 2.425], [1.849, 7.598, 7.574], [5.517, 9.616, 0.217], [6.247, 7.377, 1.256], [8.903, 3.2, 2.23], [3.762, 6.949, 0.239], [10.324, 0.764, 0.668], [7.285, 2.474, 0.305], [1.933, 2.155, 5.797], [7.513, 1.954, 8.266], [6.305, 1.672, 2.472], [0.926, 3.518, 1.741], [9.633, 2.752, 6.943], [9.662, 3.391, 9.897], [2.915, 3.733, 0.26], [9.942, 10.566, 5.588], [3.827, 5.374, 8.556], [7.518, 7.476, 6.798], [9.517, 4.852, 4.956], [7.53, 7.339, 4.174], [3.75, 3.317, 2.567], [4.024, 4.761, 5.412], [5.091, 0.224, 8.145], [9.396, 5.577, 7.6], [8.423, 7.947, 10.393], [2.975, 8.916, 3.134], [10.069, 7.941, 8.161], [10.492, 2.514, 4.209], [10.057, 5.351, 0.869], [10.103, 0.342, 8.05], [1.382, 5.197, 6.851], [4.7, 1.807, 4.798], [6.999, 4.497, 6.848], [7.135, 1.902, 5.547], [4.571, 2.804, 7.187], [10.293, 6.748, 3.151], [4.844, 9.99, 5.717], [1.509, 9.858, 9.188]], "Zr": [[0.511, 9.339, 7.04], [3.228, 5.16, 3.482], [3.666, 1.025, 6.415], [3.636, 3.242, 8.958], [5.316, 2.945, 1.214], [1.298, 7.774, 3.737], [5.725, 8.856, 7.553], [8.446, 3.749, 8.2], [8.358, 0.711, 6.764], [5.382, 5.929, 10.121], [3.289, 6.119, 6.767], [2.188, 7.868, 9.737]]}}, "structure_relaxed_by_dft": {"cubic_cell_side_angstrom": 10.583, "positions_angstrom": {"Al": [[6.578, 6.223, 2.845], [2.35, 2.496, 1.69], [7.218, 8.862, 0.788], [0.43, 6.391, 7.774]], "Hf": [[3.628, 10.522, 9.616], [1.256, 10.217, 1.456], [4.353, 8.349, 4.554], [5.71, 3.476, 5.568], [0.938, 4.34, 10.442], [6.611, 0.767, 9.576], [7.884, 5.881, 5.54], [0.506, 3.645, 5.838], [4.456, 8.388, 1.595], [0.898, 0.851, 4.497], [10.232, 4.552, 3.039], [8.813, 9.004, 4.216], [8.228, 7.107, 8.568], [0.693, 1.252, 9.345], [6.239, 0.515, 4.194], [8.446, 1.289, 1.714], [8.163, 4.356, 0.732], [9.608, 7.302, 1.317]], "O": [[6.064, 4.83, 1.43], [8.438, 8.69, 2.193], [6.152, 7.378, 8.925], [4.855, 7.398, 6.302], [7.434, 9.925, 8.199], [1.057, 6.109, 9.483], [2.717, 7.061, 4.95], [1.414, 4.591, 4.185], [2.965, 9.366, 0.605], [6.536, 4.903, 4.274], [5.37, 3.905, 9.818], [0.305, 9.68, 3.252], [4.748, 1.585, 10.273], [8.249, 0.307, 3.408], [4.81, 6.771, 3.23], [0.713, 8.287, 0.819], [8.199, 5.784, 2.176], [2.2, 1.206, 0.315], [7.63, 5.33, 9.575], [5.511, 9.414, 3.164], [7.413, 9.843, 5.502], [2.046, 10.169, 5.864], [2.731, 1.263, 8.318], [3.855, 8.71, 8.671], [1.379, 3.163, 8.86], [7.794, 10.519, 0.376], [10.45, 8.097, 5.389], [1.977, 1.087, 2.791], [2.164, 6.384, 2.418], [1.848, 7.588, 7.561], [5.522, 9.594, 0.209], [6.243, 7.361, 1.252], [8.891, 3.196, 2.224], [3.758, 6.941, 0.229], [10.312, 0.767, 0.676], [7.276, 2.468, 0.297], [1.915, 2.141, 5.798], [7.488, 1.954, 8.248], [6.3, 1.662, 2.46], [0.927, 3.509, 1.745], [9.61, 2.743, 6.93], [9.643, 3.413, 9.884], [2.929, 3.723, 0.268], [9.922, 10.537, 5.578], [3.831, 5.371, 8.546], [7.509, 7.474, 6.776], [9.494, 4.838, 4.95], [7.493, 7.321, 4.16], [3.747, 3.311, 2.571], [4.016, 4.751, 5.407], [5.098, 0.232, 8.128], [9.375, 5.581, 7.585], [8.41, 7.936, 10.385], [2.96, 8.905, 3.11], [10.064, 7.93, 8.164], [10.475, 2.509, 4.196], [10.051, 5.344, 0.877], [10.094, 0.343, 8.03], [1.383, 5.187, 6.844], [4.689, 1.808, 4.78], [6.984, 4.494, 6.833], [7.121, 1.9, 5.537], [4.564, 2.803, 7.168], [10.265, 6.748, 3.158], [4.828, 9.977, 5.702], [1.501, 9.849, 9.194]], "Zr": [[0.51, 9.323, 7.034], [3.221, 5.153, 3.48], [3.647, 1.027, 6.399], [3.637, 3.237, 8.938], [5.303, 2.947, 1.205], [1.285, 7.77, 3.739], [5.722, 8.857, 7.518], [8.424, 3.741, 8.189], [8.345, 0.715, 6.753], [5.39, 5.923, 10.096], [3.294, 6.116, 6.756], [2.192, 7.855, 9.723]]}}, "run_times": ["melt and quench on the learned potential PET-MAD-S 1.6 (with VASP's single points, to correct its pressure), 6 runs (100 to 103 atoms): 7,286 to 9,114 s each on 4 vCPUs (AMD EPYC).", "r²SCAN+rVV10 relaxation in VASP, 6 runs (100 to 103 atoms): 406 to 693 s each on 16 vCPUs (AMD EPYC).", "r²SCAN response to a field in VASP, 4 runs (100 to 103 atoms): 987 to 2,273 s each on 16 vCPUs (AMD EPYC, Intel Xeon).", "r²SCAN+rVV10 force constants in VASP, 4 runs (100 to 103 atoms): 568 to 827 s each on 16 vCPUs (AMD EPYC, Intel Xeon).", "r²SCAN+rVV10 elastic constants in VASP, 5 runs (100 to 103 atoms): 753 to 1,236 s each on 16 vCPUs (AMD EPYC, Intel Xeon).", "HSE06 levels in VASP, 4 runs (100 to 103 atoms): 197 to 334 s each on 16 vCPUs (AMD EPYC, Intel Xeon).", "r²SCAN optical spectrum in VASP, 4 runs (100 to 103 atoms): 607 to 1,048 s each on 16 vCPUs (AMD EPYC).", "r²SCAN+rVV10 elastic constants in VASP, with no result: 1,311 s on 16 vCPUs (AMD EPYC)."]}